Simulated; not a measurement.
{"formula": "Y2MgN", "space_group": "P6_3/mmc", "property": "Bader charges", "method": {"name": "r²SCAN, with Bader's analysis of the density", "program": "our DFT code", "known_error": "In our tests on over 100 crystals, our DFT code's and VASP's mean charges of an element differed by 0.01 e in the median, and by about 0.3 e at most, in perchlorates, where our DFT code's match a calculation with all the electrons."}, "notes": ["A Bader charge is not an oxidation state: in a salt it's usually smaller, and in an alloy it also counts how the atoms share the space.", "Our own script averages the atoms' charges, and gives any maximum of the density on a bond between two like atoms of a non-metal or metalloid to those atoms.", "Electrons between the atoms, as in an electride, count as an atom's unless the density has a maximum there."], "caution": "The crystal's structure or ground state is in some doubt; see the notes after the results.", "structure": {"cell": {"a": 3.478, "c": 16.866}, "sites": [["Y", "4f", "1/3", "2/3", 0.5788], ["Mg", "2c", "1/3", "2/3", 0.25], ["N", "2a", 0, 0, 0]], "relaxed_in": "r²SCAN", "starting_structure": "a calculated one from the Alexandria database"}, "values": {"mean_charges_e": {"Y": 1.38, "Mg": -0.68, "N": -2.08}, "mean_basin_volumes_Å3": {"Y": 19.1, "Mg": 33.9, "N": 16.3}}, "ground_state": {"method": "r²SCAN", "program": "our DFT code", "energy_above_hull_meV_per_atom": 112, "magnetic_order": "antiferromagnetic"}, "notes_on_the_results": {"notes": ["The remaining notes are on the crystal's structure and ground state.", "Only some starts reach its moments, and DFT often gives such a metal moments that the real one lacks, so this one's may not be real."]}, "run_times": {"this_property": ["Our DFT code, r²SCAN single point with Bader charges (8 atoms, 588 k-points, spin-polarised): 26 s on 16 vCPUs (AMD EPYC)."]}}